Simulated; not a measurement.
{"material": "amorphous H₃₈Si₃₄N₂₈ at 1.779 g/cm³", "nominal_atomic_percent": {"H": 38.0, "N": 28.0, "Si": 34.0}, "how_its_cells_were_made": "Learned potentials (NEPs) cooled 6 melts of about 136 atoms (starting temperature 3100 to 3700 K) at 7.4 to 27 K/ps, at the stated density. Of several coolings of each, the amorphous one of lowest energy was annealed by the learned potential PET-MAD. The amorphous ones were 6 from the NEP fitted to PBEsol. VASP, in r²SCAN+rVV10 without spin, then relaxed each glass's atoms at 0 K. Springs hindered gas molecules from forming while it was hot. The density is an input. So fast a quench leaves far more dangling bonds than a real film has, and the composition may really crystallise or unmix.", "cell": "Number 3 of 6. One cell's values scatter about the glass's.", "atoms_in_the_cell": {"H": 52, "N": 38, "Si": 46}, "structure": {"method": "A learned potential's quench, last relaxed in r²SCAN+rVV10 by our DFT code.", "cubic_cell_side_angstrom": 12.054, "positions_angstrom": {"H": [[1.57, 9.86, 5.26], [11.87, 6.03, 4.96], [11.92, 3.49, 5.55], [7.05, 7.57, 8.4], [3.95, 1.17, 1.17], [7.97, 10.77, 2.03], [1.16, 10.48, 2.87], [7.95, 10.73, 5.47], [6.91, 1.69, 5.25], [6.09, 0.06, 3.54], [11.9, 1.78, 7.04], [11.02, 9.21, 2.01], [3.95, 1.24, 8.44], [11.87, 8.89, 3.95], [3.33, 8.99, 6.67], [4.54, 11.57, 11.44], [2.81, 4.38, 4.95], [5.41, 9.9, 4.21], [1.0, 2.18, 0.58], [4.67, 7.16, 7.54], [3.61, 8.89, 2.24], [9.83, 6.67, 4.98], [3.47, 3.41, 9.22], [8.64, 1.34, 1.75], [0.9, 3.48, 1.98], [10.7, 11.9, 1.5], [1.81, 0.4, 5.19], [12.03, 11.5, 6.87], [7.99, 4.91, 1.46], [6.02, 5.36, 7.49], [4.07, 6.39, 4.99], [9.84, 2.33, 5.71], [1.57, 0.66, 2.11], [6.4, 7.48, 1.33], [10.05, 4.18, 4.18], [3.37, 11.29, 8.82], [9.52, 5.33, 11.68], [5.21, 3.35, 5.78], [9.2, 0.61, 4.72], [4.16, 3.48, 2.13], [10.51, 5.58, 1.83], [1.43, 0.5, 8.43], [6.5, 3.26, 2.37], [1.35, 10.1, 8.44], [5.81, 11.23, 9.87], [5.46, 9.46, 7.65], [1.67, 3.45, 7.35], [4.14, 0.19, 5.84], [8.01, 6.71, 6.49], [3.41, 5.09, 7.69], [3.43, 2.0, 4.38], [7.35, 4.05, 4.92]], "N": [[10.23, 9.94, 7.97], [0.97, 6.03, 7.33], [3.53, 11.57, 3.38], [8.67, 0.37, 7.41], [7.29, 3.11, 7.41], [4.59, 8.53, 11.82], [9.52, 2.76, 8.93], [6.76, 6.79, 10.86], [10.83, 0.32, 9.05], [9.82, 1.1, 11.46], [8.39, 10.91, 9.77], [0.35, 11.96, 11.57], [7.46, 2.81, 11.99], [2.72, 10.75, 0.74], [2.03, 7.07, 11.07], [3.45, 8.74, 9.27], [6.17, 4.14, 9.85], [0.04, 4.8, 11.93], [0.58, 9.3, 11.81], [2.72, 4.33, 0.07], [10.08, 10.16, 11.78], [11.89, 7.81, 9.41], [4.17, 6.09, 10.39], [4.94, 1.95, 10.86], [9.05, 8.2, 9.89], [7.34, 9.38, 11.86], [11.13, 5.01, 9.22], [8.32, 5.43, 8.87], [1.65, 4.73, 9.63], [5.53, 4.8, 0.45], [2.6, 1.24, 10.77], [12.04, 2.47, 10.25], [10.4, 7.19, 7.54], [7.24, 0.05, 11.98], [7.25, 1.41, 9.58], [5.45, 10.47, 1.6], [9.83, 4.7, 6.75], [11.18, 7.37, 0.03]], "Si": [[0.15, 4.21, 10.3], [6.66, 3.06, 5.78], [10.49, 1.76, 9.99], [10.45, 3.67, 5.51], [10.36, 8.39, 8.76], [2.53, 6.37, 2.21], [2.19, 11.37, 2.29], [11.14, 9.01, 0.55], [0.04, 0.63, 7.95], [5.16, 10.99, 3.23], [9.0, 11.73, 5.83], [10.74, 11.78, 0.02], [6.9, 3.97, 1.12], [3.59, 7.72, 10.64], [1.01, 1.5, 11.34], [4.27, 8.57, 7.74], [3.23, 0.57, 4.73], [10.88, 10.3, 6.41], [2.0, 4.77, 7.94], [1.32, 4.64, 1.14], [9.7, 4.44, 8.48], [6.28, 8.01, 12.01], [7.06, 11.9, 10.25], [8.18, 1.87, 8.21], [5.66, 5.43, 10.9], [0.99, 6.61, 5.68], [9.44, 6.36, 6.38], [3.69, 2.04, 9.66], [0.43, 8.9, 5.3], [3.96, 4.71, 1.3], [2.51, 10.22, 9.38], [4.01, 0.84, 11.79], [7.84, 7.0, 9.51], [1.52, 10.65, 11.5], [8.33, 1.37, 0.31], [6.46, 2.61, 10.59], [7.01, 10.7, 0.9], [2.63, 5.44, 10.83], [6.9, 4.54, 8.35], [4.05, 9.6, 1.02], [8.72, 9.61, 10.86], [9.49, 11.38, 8.59], [2.8, 5.8, 4.45], [0.48, 7.78, 11.02], [11.74, 6.42, 8.38], [10.74, 5.77, 0.37]]}}, "density": {"method": "It's an input.", "g_per_cm3": 1.78}, "pressure": {"method": "The static pressure at that density, in r²SCAN+rVV10 by our DFT code.", "known_error": "It was within 1.5 GPa of VASP's in 19 films. It depends on the quench, and isn't a prediction of a deposited film's stress.", "gpa": 0.0}, "thermal_conductivity": {"method": "Calculated by the harmonic theory of Allen and Feldman, in r²SCAN+rVV10 without spin, by our plane-wave PAW DFT code. That relaxed the cell's atoms again at its volume, to 0.003 eV/Å, and found its force constants by perturbation theory, at 500 eV and the k-point (¼, ¼, ¼). They were interpolated to 4×4×4 wavevectors, with the long-ranged forces of the Born charges. A mode's diffusivity sums its couplings to the others by the heat flux, and we gave that sum's delta function a Gaussian's standard deviation of 1.7 meV, which is four spacings of the lower half of the modes. The modes have Bose–Einstein statistics, and the structure is frozen at every temperature. Anharmonicity, the long free paths of sound waves, any electrons' heat and a film's interfaces are left out.", "known_error": "It failed its check, and can read far too low. For 17 films of silicon nitride, silicon and carbon at room temperature, it gave a median 0.7 of the measured value, and 0.4 to 1.0 for eight in ten. It told them apart no better than one constant does. Hydrogenated silicon came out at a third of the measured value, and a bulk diamond-like carbon at under a tenth. Three carbon films read 0.8 to 1.5 at room temperature, and 0.4 to 0.9 at 100 K.", "at_300_k_w_per_m_k": 0.485, "along_x_y_and_z_at_300_k_w_per_m_k": [0.558, 0.706, 0.191], "by_temperature_w_per_m_k": {"100 K": 0.222, "150 K": 0.314, "200 K": 0.385, "250 K": 0.44, "300 K": 0.485, "400 K": 0.549, "500 K": 0.59, "600 K": 0.617}}, "dielectric_response": {"method": "Perturbation theory in r²SCAN+rVV10 by our DFT code, on a shifted 2×2×2 mesh, with the ions' part from the harmonic modes at Γ. One soft mode can dominate that part in a cell.", "known_error": "These weren't checked against measurements, and defect levels in a quenched cell's gap can inflate them. In 16 cells the electronic constant was a median 7% above that of a method in VASP, and the static one 11%.", "electronic_dielectric_constant": 3.24, "static_dielectric_constant": 4.94, "mean_born_charges_e": {"H": -0.42, "N": -2.28, "Si": 2.35}}, "run_times": ["r²SCAN+rVV10 relaxation, perturbation theory with a field and Allen–Feldman sums in our DFT code (136 atoms): 2,013 s on 16 vCPUs (AMD EPYC)."]}